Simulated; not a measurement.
{"formula": "BaGa4Sb2O12", "space_group": "I4/m", "property": "large polarons", "method": {"name": "r²SCAN, by Fröhlich's model and Feynman's solution of it, from the band masses, the Born charges and the vibrations at Γ", "program": "dft", "known_error": "In our tests on six simple semiconductors and halides, the electrons' coupling lay within 20% of the value that follows from measurements in five (listed by Devreese, arXiv:cond-mat/0004497) and was half of it in CuCl (whose measured phonon we took from memory), and holes, edges of d or f bands and compounds of Pb, Bi or Po weren't tested."}, "notes": ["Spin–orbit coupling is left out. Where an edge is made of the levels of Sb, other than s levels, it can change that carrier's mass severalfold, and the other values change with the mass.", "Masses are in electron masses, at the polar phonons' energy from each band edge, and α is the Fröhlich coupling. The model leaves out short-range forces, which can trap a carrier whatever its α.", "The remaining notes are on the crystal's structure and ground state.", "The gap in r²SCAN is typically 20 to 30% too narrow, by our tests."], "caution": "Some of these results are doubtful; see the notes after them.", "structure": {"cell": {"a": 10.071, "c": 9.047}, "sites": [["Ba", "4e", 0, 0, 0.2174], ["Ga", "16i", 0.1496, 0.3361, 0.1656], ["Sb", "8h", 0.166, 0.6511, 0], ["O", "8h", 0.1516, 0.197, 0], ["O", "8h", 0.1592, 0.4576, 0], ["O", "16i", 0.0411, 0.6695, 0.168], ["O", "16i", 0.1533, 0.2012, 0.3351]], "relaxed_in": "r²SCAN", "starting_structure": "a guess, made by putting other elements into another crystal's structure, and relaxing or resizing it with learned potentials"}, "values": {"electron_frohlich_coupling": 1.88, "electron_polaron_binding_meV": 108, "electron_polaron_mass_m_e": 0.46, "hole_frohlich_coupling": 5.25, "hole_polaron_binding_meV": 319, "hole_polaron_mass_m_e": 12, "mean_longitudinal_polar_phonon_meV": 56}, "ground_state": {"method": "r²SCAN", "program": "dft", "energy_above_hull_meV_per_atom": 0, "magnetic_order": "none"}, "notes_on_the_results": {"notes": ["ε∞ is 3.68 and ε₀ is 13.6, and 1/ε∞ − 1/ε₀, as a mean over directions, is 0.199. The longitudinal polar modes that screen most lie between 12 and 97 meV. One mean stands for them only roughly.", "Electrons, at Γ: the conductivity mass is 0.32, and α uses ⟨√m⟩² = 0.32. Summed over the polar modes, α is 1.88, and with a mean phonon of 56 meV the length √(ħ/2mω) is 14.5 Å. The polaron is bound by 108 meV, and its mass is 0.46.", "Holes, at Γ: the conductivity mass is 2.5, and α uses ⟨√m⟩² = 2.5. Summed over the polar modes, α is 5.25, and with a mean phonon of 56 meV the length √(ħ/2mω) is 5.2 Å. The polaron is bound by 319 meV, and its mass is 12. So heavy a carrier, with so short a length, may really be a small polaron, which this model doesn't describe."]}, "run_times": {"this_property": ["r²SCAN DFPT Γ-point phonons, permittivity and Born charges with their ground state (38 atoms, 3×3×3 k-mesh, further k-points of its own for the field's response): 2.0 min on 16 vCPUs (Intel Xeon).", "r²SCAN single point with band energies (38 atoms, 3×3×3 k-mesh, bands at 49 k-points): 32 s on 16 vCPUs (Intel Xeon).", "Together these used 41 vCPU-minutes."]}}